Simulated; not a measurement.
{"formula": "Na3TbY2Te6", "space_group": "C2/m", "property": "refractive index and optical absorption", "method": {"name": "r²SCAN+rVV10 by independent particles, moved to HSE06's gap, without excitons, local fields, phonons or spin–orbit coupling", "program": "our DFT code", "known_error": "We have no test with 4f electrons held in the core, and in our tests on 54 other crystals with direct gaps over 1.2 eV, it missed the refractive index measured below the gap by 3% on average."}, "notes": ["If p, d or f levels of Te form a band edge, spin–orbit coupling mixes them, which can brighten a weak or forbidden transition, though not one that parity forbids, and can shrink the spread between polarisations. The 4f electrons of Tb are held in the core, so every transition from or to them is missing, and the real crystal can absorb light below these onsets.", "The onsets share the error of HSE06's gap. In our tests on six semiconductors with 4f electrons in the core, HSE06's gap was narrower than the measured one, mostly an edge of absorption, by 0.35 eV on average and by up to 0.6.", "Coordinates of k are in the reciprocal axes of the conventional cell.", "The remaining notes are on the crystal's structure and ground state.", "Tb is calculated as trivalent, with its 4f electrons held in the core, so their moment and levels are left out. Its PAW file is pslibrary's, regenerated with an added f projector that was set by agreement with VASP.", "The gap in r²SCAN+rVV10 is typically 20 to 30% too narrow, by our tests.", "With spin–orbit coupling a gap in r²SCAN+rVV10 is usually too narrow, so it needn't be nearer the real one than the gap without.", "The ground state's values with spin–orbit coupling are our DFT code's without it, plus the changes that VASP finds in r²SCAN, since our DFT code can't add it with our PAW files that hold 4f electrons in the core."], "caution": "Some of these results are doubtful; see the notes after them.", "values": {"refractive_index_at_long_wavelengths": 2.6, "electronic_permittivity": 6.76, "refractive_index_at_589_nm": 2.92, "refractive_index_at_589_nm_by_polarisation": {"perpendicular to the ab plane": 2.72, "along b": 3.01, "along a": 3.01}, "birefringence_at_long_wavelengths": 0.162, "birefringence_at_589_nm": 0.29, "abbe_number": null, "onset_of_direct_absorption_at_1_per_μm_eV": 2.87, "onset_above_band_gap_eV": 1.06, "onset_of_direct_absorption_at_10_per_μm_eV": 2.97, "direct_absorption_at_589_nm_per_μm": 0, "efficiency_of_an_ideal_solar_cell_0.5_μm_thick_by_direct_absorption_percent": 3.6}, "structure": {"cell": {"a": 7.62, "b": 13.196, "c": 7.851, "beta": 108.87}, "sites": [["Na", "2a", 0, 0, 0], ["Na", "4g", 0, 0.3334, 0], ["Tb", "2d", 0, 0.5, 0.5], ["Y", "4h", 0, 0.1667, 0.5], ["Te", "4i", 0.2449, 0, 0.736], ["Te", "8j", 0.2456, 0.3331, 0.736]], "relaxed_in": "r²SCAN+rVV10", "starting_structure": "a calculated one from the Alexandria database"}, "ground_state": {"method": "r²SCAN+rVV10", "program": "our DFT code", "energy_above_hull_meV_per_atom": 0, "magnetic_order_without_4f_moments": "none"}, "notes_on_the_results": {"notes": ["Every transition is moved up by 0.39 eV, which makes the least direct gap 2.46 eV, as in HSE06. The band gap in HSE06 is 1.80 eV, and without phonons nothing is absorbed between the two.", "The transition across r²SCAN+rVV10's least direct gap, at a point near k = (0.01, 0.8, 0), is forbidden or nearly so: its Kane energy 2|p|²/m is under 0.01 eV. The first transition at that point whose mean Kane energy is 1 eV or more lies 0.73 eV higher.", "Direct absorption that is under 1 per μm, but can still matter in a thick piece, begins at the least direct gap of 2.46 eV.", "Some polarisation reaches 1 per μm at 2.86 eV, and at 3.00 eV all of them do, a spread of 0.14 eV. The first polarisation lies along a and the last perpendicular to the ab plane, 89° apart.", "Up to 9 eV, the mean ε₂, smoothed by 0.1 eV, has peaks of 15 at 3.2 eV and 11 at 5.3 eV.", "The mean index rises by 0.3846 from 656 to 486 nm, for an Abbe number of 5.0, which doesn't count, since the crystal absorbs at or near those wavelengths.", "Sunlight (AM1.5G) offers 19.5 mA/cm² above the band gap of 1.80 eV, of which a film 500 nm thick on a mirror, with no reflection at its front, absorbs 2.7 by direct transitions. With only the radiative loss of a perfect absorber with that gap, a film's efficiency would be 3.6%. With so indirect a gap a real film also absorbs with a phonon's help, as silicon does, and could be far more efficient.", "Spin–orbit coupling, which is left out, narrows the least direct gap by an estimated 0.13 eV, and may move the onsets by as much.", "The remaining notes are on the crystal's structure and ground state.", "The ground state's band edges weren't searched for again with spin–orbit coupling, so its gap with that may be too wide."]}, "run_times": {"this_property": ["Our DFT code, HSE06 single point with band energies (12 atoms, 36 k-points, bands at 5 k-points): 4.2 min on 16 vCPUs (Intel Xeon).", "Our DFT code, r²SCAN+rVV10 single point with independent-particle optics (12 atoms, 45 k-points, 159 bands, k·p interpolation between the k-points): 3.9 min on 4 vCPUs (Intel Xeon).", "Our DFT code, r²SCAN+rVV10 single point with independent-particle optics (12 atoms, 45 k-points, 1 k-point for the optics, 39 empty bands): 43 s on 4 vCPUs (Intel Xeon).", "Together these used 85 vCPU-minutes."]}}